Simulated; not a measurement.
{"series": "exchange with a surface group, as the crystal changes (reaction: Ge₂H₆(g) + H* → GeH₃* + GeH₄(g); face: (001)-2×1; cover of the other sites: H; strain: that of growth on Si; at a surface Si atom)", "what_changes": "the crystal", "about": "These values are gathered from the members' own records, and the series may have further members that aren't given here. A pair of members is compared in the methods that have both. The methods disagree on it if two put it in opposite orders, each by more than any stated margin, and it's otherwise too close to tell if one is within that margin. Signs are counted likewise. A percentage is null where the mean size is within the margin. Agreement between methods doesn't show that they're right.", "quantities": [{"quantity": "the barrier from the lowest earlier minimum on the surface to the saddle, in eV"}, {"quantity": "the largest rise on the whole way from the reactants to the products, any desorption included, in eV"}, {"quantity": "the saddle's energy from the gas, in eV"}, {"quantity": "the adsorption energy, in eV", "methods_and_checks": ["Plane-wave PAW DFT on slabs in the DFT code, with no zero-point terms. A learned potential proposed the structures, r²SCAN+rVV10 converged them, and any other method is a single point on those. This sort of step hasn't been checked against measurements. Where 17 of our saddles' energies from the gas were set against experiments, mostly for small molecules on silicon and metals, r²SCAN+rVV10 was off by 0.38 eV on average (70% of their mean size), and too low in 16. On the same structures the error was 0.30 eV (55%) in rev-vdW-DF2, 0.28 eV (51%) in RPBE. RPBE has no dispersion term, so can put a state that dispersion binds, as it does a large adsorbed molecule, far too high. The methods' agreement is therefore also counted without it. A value “on a cluster” is a hybrid's on the slab, corrected to the named method on a cluster that is cut from it, and so isn't independent of that hybrid's."], "members": [{"member": "Si", "note": "Its own record lists a doubt.", "r²SCAN+rVV10": -0.35, "CCSD(T) on a cluster": -0.47, "HSE06-D3(BJ)": -0.54, "rev-vdW-DF2": -0.34, "RPBE": 0.38, "ωB97M-V": -0.49}, {"member": "Si₀.₅Ge₀.₅", "note": "Its own record lists a doubt.", "r²SCAN+rVV10": -0.36, "CCSD(T) on a cluster": -0.48, "HSE06-D3(BJ)": -0.56, "rev-vdW-DF2": -0.34, "RPBE": 0.38, "ωB97M-V": -0.5}, {"member": "Si₀.₇₅Ge₀.₂₅", "note": "Its own record lists a doubt.", "r²SCAN+rVV10": -0.36, "CCSD(T) on a cluster": -0.48, "HSE06-D3(BJ)": -0.56, "rev-vdW-DF2": -0.34, "RPBE": 0.39, "ωB97M-V": -0.5}], "agreement": {"margin": 0.03, "all methods but CCSD(T) on a cluster and RPBE": {"on_each_member's_sign": {"agree": 3, "disagree": 0}, "on_each_pair's_order": {"agree": 0, "disagree": 0, "too_close_to_tell": 3}}, "all methods": {"on_each_member's_sign": {"agree": 0, "disagree": 3}, "on_each_pair's_order": {"agree": 0, "disagree": 0, "too_close_to_tell": 3}}, "HSE06-D3(BJ) against r²SCAN+rVV10": {"on_each_member's_sign": {"agree": 3, "disagree": 0}, "on_each_pair's_order": {"agree": 0, "disagree": 0, "too_close_to_tell": 3}, "mean_difference": -0.197, "mean_absolute_difference_as_percent_of_the_mean_size": 55.1, "mean_absolute_difference_in_changes_between_members_as_percent_of_their_mean_size": null}, "rev-vdW-DF2 against r²SCAN+rVV10": {"on_each_member's_sign": {"agree": 3, "disagree": 0}, "on_each_pair's_order": {"agree": 0, "disagree": 0, "too_close_to_tell": 3}, "mean_difference": 0.0167, "mean_absolute_difference_as_percent_of_the_mean_size": 4.7, "mean_absolute_difference_in_changes_between_members_as_percent_of_their_mean_size": null}, "ωB97M-V against r²SCAN+rVV10": {"on_each_member's_sign": {"agree": 3, "disagree": 0}, "on_each_pair's_order": {"agree": 0, "disagree": 0, "too_close_to_tell": 3}, "mean_difference": -0.14, "mean_absolute_difference_as_percent_of_the_mean_size": 39.3, "mean_absolute_difference_in_changes_between_members_as_percent_of_their_mean_size": null}, "CCSD(T) on a cluster against r²SCAN+rVV10": {"on_each_member's_sign": {"agree": 3, "disagree": 0}, "on_each_pair's_order": {"agree": 0, "disagree": 0, "too_close_to_tell": 3}, "mean_difference": -0.12, "mean_absolute_difference_as_percent_of_the_mean_size": 33.6, "mean_absolute_difference_in_changes_between_members_as_percent_of_their_mean_size": null}, "RPBE against r²SCAN+rVV10": {"on_each_member's_sign": {"agree": 0, "disagree": 3}, "on_each_pair's_order": {"agree": 0, "disagree": 0, "too_close_to_tell": 3}, "mean_difference": 0.74, "mean_absolute_difference_as_percent_of_the_mean_size": 207.5, "mean_absolute_difference_in_changes_between_members_as_percent_of_their_mean_size": null}}}, {"quantity": "the reaction energy, in eV", "methods_and_checks": ["Plane-wave PAW DFT on slabs in the DFT code, with no zero-point terms. A learned potential proposed the structures, r²SCAN+rVV10 converged them, and any other method is a single point on those. This sort of step hasn't been checked against measurements. Where 17 of our saddles' energies from the gas were set against experiments, mostly for small molecules on silicon and metals, r²SCAN+rVV10 was off by 0.38 eV on average (70% of their mean size), and too low in 16. On the same structures the error was 0.30 eV (55%) in rev-vdW-DF2, 0.28 eV (51%) in RPBE. RPBE has no dispersion term, so can put a state that dispersion binds, as it does a large adsorbed molecule, far too high. The methods' agreement is therefore also counted without it. A value “on a cluster” is a hybrid's on the slab, corrected to the named method on a cluster that is cut from it, and so isn't independent of that hybrid's."], "members": [{"member": "Si", "note": "Its own record lists a doubt.", "r²SCAN+rVV10": -0.15, "CCSD(T) on a cluster": -0.18, "HSE06-D3(BJ)": -0.26, "rev-vdW-DF2": -0.17, "RPBE": 0.03, "ωB97M-V": -0.16}, {"member": "Si₀.₅Ge₀.₅", "note": "Its own record lists a doubt.", "r²SCAN+rVV10": -0.15, "CCSD(T) on a cluster": -0.18, "HSE06-D3(BJ)": -0.28, "rev-vdW-DF2": -0.17, "RPBE": 0.03, "ωB97M-V": -0.16}, {"member": "Si₀.₇₅Ge₀.₂₅", "note": "Its own record lists a doubt.", "r²SCAN+rVV10": -0.15, "CCSD(T) on a cluster": -0.18, "HSE06-D3(BJ)": -0.27, "rev-vdW-DF2": -0.16, "RPBE": 0.03, "ωB97M-V": -0.16}], "agreement": {"margin": 0.03, "all methods but CCSD(T) on a cluster and RPBE": {"on_each_member's_sign": {"agree": 3, "disagree": 0}, "on_each_pair's_order": {"agree": 0, "disagree": 0, "too_close_to_tell": 3}}, "all methods": {"on_each_member's_sign": {"agree": 0, "disagree": 0, "too_close_to_tell": 3}, "on_each_pair's_order": {"agree": 0, "disagree": 0, "too_close_to_tell": 3}}, "HSE06-D3(BJ) against r²SCAN+rVV10": {"on_each_member's_sign": {"agree": 3, "disagree": 0}, "on_each_pair's_order": {"agree": 0, "disagree": 0, "too_close_to_tell": 3}, "mean_difference": -0.12, "mean_absolute_difference_as_percent_of_the_mean_size": 80.0, "mean_absolute_difference_in_changes_between_members_as_percent_of_their_mean_size": null}, "rev-vdW-DF2 against r²SCAN+rVV10": {"on_each_member's_sign": {"agree": 3, "disagree": 0}, "on_each_pair's_order": {"agree": 0, "disagree": 0, "too_close_to_tell": 3}, "mean_difference": -0.0167, "mean_absolute_difference_as_percent_of_the_mean_size": 11.1, "mean_absolute_difference_in_changes_between_members_as_percent_of_their_mean_size": null}, "ωB97M-V against r²SCAN+rVV10": {"on_each_member's_sign": {"agree": 3, "disagree": 0}, "on_each_pair's_order": {"agree": 0, "disagree": 0, "too_close_to_tell": 3}, "mean_difference": -0.01, "mean_absolute_difference_as_percent_of_the_mean_size": 6.7, "mean_absolute_difference_in_changes_between_members_as_percent_of_their_mean_size": null}, "CCSD(T) on a cluster against r²SCAN+rVV10": {"on_each_member's_sign": {"agree": 3, "disagree": 0}, "on_each_pair's_order": {"agree": 0, "disagree": 0, "too_close_to_tell": 3}, "mean_difference": -0.03, "mean_absolute_difference_as_percent_of_the_mean_size": 20.0, "mean_absolute_difference_in_changes_between_members_as_percent_of_their_mean_size": null}, "RPBE against r²SCAN+rVV10": {"on_each_member's_sign": {"agree": 0, "disagree": 0, "too_close_to_tell": 3}, "on_each_pair's_order": {"agree": 0, "disagree": 0, "too_close_to_tell": 3}, "mean_difference": 0.18, "mean_absolute_difference_as_percent_of_the_mean_size": 120.0, "mean_absolute_difference_in_changes_between_members_as_percent_of_their_mean_size": null}}}]}